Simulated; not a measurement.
{"formula": "BaNiGe", "space_group": "P2_13", "property": "relaxed structure and formation energy", "method": {"name": "r²SCAN", "program": "dft", "known_error": "On alloys and other crystals with few anions or none in our tests, it missed measured formation enthalpies by 0.05 eV per atom and volumes by 1.5% on average. Its competing phases and elements may have used any of our builds. Put on one zero, their energies agreed within 0.13 meV per atom in nine of ten, but about one magnetic run in fifty ended in another state."}, "notes": ["A learned potential took the relaxation's first steps, and DFT finished it. No distortion of lower symmetry was looked for, except any that an order of spins or orbitals brings, so the crystal may be unstable against one.", "The hull is built from a list of measured and predicted phases of these elements, in the same method. Most of those were relaxed by a learned potential and then loosely by DFT, which in a few left the potential's cell as it was.", "In our tests the cohesive energies of 22 transition metals missed by 0.4 eV per atom on average, and a compound carries its elements' errors in proportion.", "The states at the Fermi level are averaged over about 0.1 eV.", "The formation energy is relative to bcc Ba, ferromagnetic fcc Ni and diamond Ge."], "values": {"formation_energy_eV_per_atom": -0.547, "energy_above_hull_meV_per_atom": 0, "cohesive_energy_eV_per_atom": 4.07, "band_gap_eV": 0.0, "states_at_fermi_level_per_eV_per_atom": 0.24, "unenhanced_sommerfeld_coefficient_mJ_per_K2_per_mol_of_atoms": 0.56, "density_g_per_cm3": 6.31, "volume_Å3_per_atom": 23.58, "magnetic_order": "none", "dimensions_of_bonding": 3, "is_polar": false, "nearest_neighbours_Å": {"Ni–Ge": 2.35, "Ba–Ni": 2.93}, "neighbours": {"Ba": "4 Ni (1 at 2.93 and 3 at 3.37 Å) and 7 Ge (1 at 3.38, 3 at 3.51 and 3 at 3.58 Å)", "Ni": "3 Ge at 2.35 Å and 4 Ba (1 at 2.93 and 3 at 3.37 Å)", "Ge": "3 Ni at 2.35 Å and 7 Ba (1 at 3.38, 3 at 3.51 and 3 at 3.58 Å)"}, "lowest_mixture_of_other_formulas": [{"formula": "BaNi2Ge2", "space_group": "Cmcm", "share_of_atoms": 0.417, "formation_energy_eV_per_atom": -0.522, "structure_is_by_analogy": true}, {"formula": "BaNi2Ge", "space_group": "Pmmn", "share_of_atoms": 0.333, "formation_energy_eV_per_atom": -0.392, "structure_is_from": "Alexandria"}, {"formula": "Ba2Ge", "space_group": "Pnma", "share_of_atoms": 0.25, "formation_energy_eV_per_atom": -0.64, "structure_is_from": "the Materials Project"}], "energy_above_that_mixture_meV_per_atom": -39}, "measured": ["Measured on BaNiGe (Pnma): volume 25.03 Å³/atom (293 K, diffraction)."], "structure": {"cell": {"a": 6.565}, "sites": [["Ba", "4a", 0.1042, 0.1042, 0.1042], ["Ni", "4a", 0.8464, 0.8464, 0.8464], ["Ge", "4a", 0.4014, 0.4014, 0.4014]], "relaxed_in": "r²SCAN", "before_relaxation": {"source": "a calculated one from the Open Quantum Materials Database", "space_group": "P2_13", "cell": {"a": 6.631}, "sites": [["Ba", "4a", 0.1071, 0.1071, 0.1071], ["Ni", "4a", 0.8444, 0.8444, 0.8444], ["Ge", "4a", 0.4027, 0.4027, 0.4027]]}}, "notes_on_the_results": {"notes": ["Another structure of this formula, a measured one (COD 4335167) in space group Pnma, lies 1 meV per atom below the crystal, which counts as a tie, and its volume is about 7% larger.", "The relaxed crystal is itself among the listed phases, one built by analogy with a form of BaPtGe.", "No lower state came from starting with parallel spins.", "It has no gap, as the valence and conduction bands overlap, by at least 0.57 eV."]}, "run_times": {"relaxation_and_ground_state": ["The learned potential PET-OMat, first guess at the structure, which DFT may not use (12 atoms): 12 s on 4 vCPUs (AMD EPYC).", "r²SCAN single point, 5 runs (12 atoms): from 8 s (108 k-points, light settings) to 23 s (432 k-points) on 4 vCPUs (AMD EPYC), summing to 73 s.", "r²SCAN relaxation (12 atoms, 128 k-points, 5 steps): 9 s on 16 vCPUs (AMD EPYC).", "r²SCAN single point with band energies, 2 runs (12 atoms, 250 k-points): 13 s (bands at 58 k-points) and 24 s (bands at 164 k-points) on 16 vCPUs (AMD EPYC).", "r²SCAN single point with band energies (12 atoms, 250 k-points, bands at 14 k-points): 19 s on 4 vCPUs (AMD EPYC).", "Together these used 19 vCPU-minutes."]}}